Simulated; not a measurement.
{"formula": "C18H26CuN4O8S2", "space_group": "P-1", "property": "electric field gradients and quadrupole couplings", "method": {"name": "r²SCAN+rVV10", "program": "dft", "known_error": "In our tests on 74 crystals, none a known magnet or with a U, 83 quadrupole couplings lay typically 10% from the measured ones, but small ones can be far off, and in four salts with nearly degenerate d orbitals Fe's Mössbauer splittings were mostly 1.6 to 3 times too large."}, "notes": ["The gradients are for atoms at rest. Vzz is the tensor's principal value of largest size. A coupling is the size of eQVzz/h, for the isotope's tabulated quadrupole moment Q (Stone, IAEA, INDC(NDS)-0833, 2021). A site's number counts its element's sites in the structure's order.", "The gradients are those of the magnetic state, whose order, uneven filling of the orbitals or slight distortion can give a site a gradient or an asymmetry that the structure's symmetry forbids. Where it makes a site's atoms differ, the largest is given. An NQR line leaves out the hyperfine field of that order, which would split it.", "Our tests had no ²H, and no ¹⁴N in a molecule. Where water or a CH₃, NH₃ or NH₄ group turns, a measured coupling is an average, and can be far smaller.", "The remaining notes are on the crystal's structure and ground state.", "r²SCAN binds monovalent Cu in oxides too weakly against divalent Cu and the metal, by about 0.1 eV for each Cu atom in our test against measurement. So it makes Cu₂O unstable against CuO and Cu, though the real one is stable.", "Without a U, the gap in r²SCAN+rVV10 of a compound with moments on an open d shell can be several times too narrow.", "r²SCAN+rVV10 can choose the wrong magnetic order, or give one to a crystal that really has none."], "caution": "Some of these results are doubtful; see the notes after them.", "values": {"sites": {"N1": {"Vzz_1e21_V_per_m2": -6.77, "asymmetry": 0.05, "isotope": "14N", "quadrupole_coupling_size_MHz": 3.35, "highest_NQR_line_MHz": 2.55}, "N2": {"Vzz_1e21_V_per_m2": -4.72, "asymmetry": 0.65, "isotope": "14N", "quadrupole_coupling_size_MHz": 2.33, "highest_NQR_line_MHz": 2.13}, "H1": {"Vzz_1e21_V_per_m2": 2.68, "asymmetry": 0.07, "isotope": "2H", "quadrupole_coupling_size_MHz": 0.185, "highest_NQR_line_MHz": 0.142}, "H2": {"Vzz_1e21_V_per_m2": 2.64, "asymmetry": 0.06, "isotope": "2H", "quadrupole_coupling_size_MHz": 0.183, "highest_NQR_line_MHz": 0.139}, "H3": {"Vzz_1e21_V_per_m2": 2.56, "asymmetry": 0.05, "isotope": "2H", "quadrupole_coupling_size_MHz": 0.177, "highest_NQR_line_MHz": 0.135}, "H4": {"Vzz_1e21_V_per_m2": 2.68, "asymmetry": 0.07, "isotope": "2H", "quadrupole_coupling_size_MHz": 0.185, "highest_NQR_line_MHz": 0.142}, "H5": {"Vzz_1e21_V_per_m2": 2.87, "asymmetry": 0.09, "isotope": "2H", "quadrupole_coupling_size_MHz": 0.198, "highest_NQR_line_MHz": 0.153}, "H6": {"Vzz_1e21_V_per_m2": 2.82, "asymmetry": 0.06, "isotope": "2H", "quadrupole_coupling_size_MHz": 0.195, "highest_NQR_line_MHz": 0.149}, "H7": {"Vzz_1e21_V_per_m2": 2.75, "asymmetry": 0.07, "isotope": "2H", "quadrupole_coupling_size_MHz": 0.19, "highest_NQR_line_MHz": 0.146}, "H8": {"Vzz_1e21_V_per_m2": 2.75, "asymmetry": 0.08, "isotope": "2H", "quadrupole_coupling_size_MHz": 0.19, "highest_NQR_line_MHz": 0.146}, "H9": {"Vzz_1e21_V_per_m2": 2.74, "asymmetry": 0.08, "isotope": "2H", "quadrupole_coupling_size_MHz": 0.189, "highest_NQR_line_MHz": 0.146}, "H10": {"Vzz_1e21_V_per_m2": 3.15, "asymmetry": 0.12, "isotope": "2H", "quadrupole_coupling_size_MHz": 0.218, "highest_NQR_line_MHz": 0.17}, "H11": {"Vzz_1e21_V_per_m2": 2.93, "asymmetry": 0.11, "isotope": "2H", "quadrupole_coupling_size_MHz": 0.203, "highest_NQR_line_MHz": 0.158}, "H12": {"Vzz_1e21_V_per_m2": 2.8, "asymmetry": 0.06, "isotope": "2H", "quadrupole_coupling_size_MHz": 0.193, "highest_NQR_line_MHz": 0.148}, "H13": {"Vzz_1e21_V_per_m2": 2.9, "asymmetry": 0.03, "isotope": "2H", "quadrupole_coupling_size_MHz": 0.2, "highest_NQR_line_MHz": 0.152}, "Cu": {"Vzz_1e21_V_per_m2": -13.6, "asymmetry": 0.09, "Vzz_axis": "at 86° to its shortest bond (to O)", "isotope": "63Cu", "quadrupole_coupling_size_MHz": 72.3, "highest_NQR_line_MHz": 36.2}, "C1": {"Vzz_1e21_V_per_m2": 3.5, "asymmetry": 0.68}, "C2": {"Vzz_1e21_V_per_m2": 3.42, "asymmetry": 0.17}, "C3": {"Vzz_1e21_V_per_m2": 3.47, "asymmetry": 0.09}, "C4": {"Vzz_1e21_V_per_m2": 2.48, "asymmetry": 0.2}, "C5": {"Vzz_1e21_V_per_m2": 3.22, "asymmetry": 0.18}, "C6": {"Vzz_1e21_V_per_m2": -3.01, "asymmetry": 0.44}, "C7": {"Vzz_1e21_V_per_m2": -1.96, "asymmetry": 0.41}, "C8": {"Vzz_1e21_V_per_m2": 2.26, "asymmetry": 0.15}, "C9": {"Vzz_1e21_V_per_m2": 3.02, "asymmetry": 0.09}, "O1": {"Vzz_1e21_V_per_m2": 10.6, "asymmetry": 0.95, "isotope": "17O", "quadrupole_coupling_size_MHz": 6.58, "highest_NQR_line_MHz": 1.76}, "O2": {"Vzz_1e21_V_per_m2": 12.6, "asymmetry": 0.07, "isotope": "17O", "quadrupole_coupling_size_MHz": 7.82, "highest_NQR_line_MHz": 2.34}, "O3": {"Vzz_1e21_V_per_m2": 11.9, "asymmetry": 0.13, "isotope": "17O", "quadrupole_coupling_size_MHz": 7.37, "highest_NQR_line_MHz": 2.2}, "O4": {"Vzz_1e21_V_per_m2": 12.5, "asymmetry": 0.15, "isotope": "17O", "quadrupole_coupling_size_MHz": 7.73, "highest_NQR_line_MHz": 2.31}, "S": {"Vzz_1e21_V_per_m2": 1.33, "asymmetry": 0.68, "isotope": "33S", "quadrupole_coupling_size_MHz": 2.23, "highest_NQR_line_MHz": 1.2}}}, "structure": {"cell": {"a": 6.855, "b": 8.364, "c": 9.419, "alpha": 86.9, "beta": 77.57, "gamma": 83.95}, "sites": [["N", "2i", 0.0182, 0.7746, 0.6172], ["N", "2i", 0.2832, 0.8876, 0.9793], ["H", "2i", -0.0223, 0.4725, 0.3367], ["H", "2i", 0.0465, 0.7824, 0.3914], ["H", "2i", 0.1186, 0.9775, 0.6751], ["H", "2i", 0.1663, 0.3863, 0.4309], ["H", "2i", 0.1721, 0.6243, 0.1257], ["H", "2i", 0.1932, 0.3531, 0.2431], ["H", "2i", 0.1938, 0.3523, 0.0243], ["H", "2i", 0.2161, 0.8949, 0.4558], ["H", "2i", 0.2561, 0.6835, 0.4551], ["H", "2i", 0.3158, 0.886, 0.0803], ["H", "2i", 0.3705, 0.966, 0.913], ["H", "2i", 0.4643, 0.8052, 0.7077], ["H", "2i", 0.483, 0.5374, 0.6073], ["Cu", "1a", 0, 0, 0], ["C", "2i", 0.0259, 0.8793, 0.7152], ["C", "2i", 0.0864, 0.3686, 0.3456], ["C", "2i", 0.1406, 0.7852, 0.471], ["C", "2i", 0.2441, 0.6023, 0.0134], ["C", "2i", 0.2558, 0.4516, 0.957], ["C", "2i", 0.3154, 0.7308, 0.9232], ["C", "2i", 0.3399, 0.4283, 0.8103], ["C", "2i", 0.4054, 0.7062, 0.7777], ["C", "2i", 0.4169, 0.5546, 0.7212], ["O", "2i", 0.0656, 0.1285, 0.1543], ["O", "2i", 0.1378, 0.1858, 0.8091], ["O", "2i", 0.3648, 0.259, 0.5828], ["O", "2i", 0.4978, 0.1294, 0.7857], ["S", "2i", 0.3362, 0.2368, 0.7399]], "relaxed_in": "r²SCAN+rVV10", "starting_structure": "a measured one from the Crystallography Open Database"}, "ground_state": {"method": "r²SCAN+rVV10", "program": "dft", "energy_above_hull_meV_per_atom": 191, "magnetic_order": "ferromagnetic", "kind_of_order_is_decided_in_this_method": false}, "notes_on_the_results": {"notes": ["By Löwdin's projections, Cu's d orbitals hold 9.34 electrons, and dxy + dx²−y² − (dxz + dyz)/2 − dz² is −0.58, with z along the axis of Vzz. These counts move charge from anions to cations, so they compare only between sites with like neighbours, and to about 0.03 electron. A positive imbalance makes Vzz more positive, but uneven p orbitals, which aren't counted, often outweigh it.", "Where the asymmetry is near 1, Vzz's sign and axis say little.", "The remaining notes are on the crystal's structure and ground state.", "Its volume ends 6% smaller than in the measured structure from which it began. The calculation leaves out thermal and zero-point expansion.", "The magnetic order is undecided, since the lowest states are too close to rank with confidence.", "The gap depends on the order: in r²SCAN+rVV10 and on the same k-points, another state, with opposed spins and no net moment, has a gap that is 0.08 eV wider."]}, "run_times": {"this_property": ["r²SCAN+rVV10 single point with electric field gradients (59 atoms, 96 k-points, spin-polarised): 1.7 min on 16 vCPUs (AMD EPYC).", "r²SCAN+rVV10 single point (59 atoms, 96 k-points, spin-polarised): 1.9 min on 16 vCPUs (AMD EPYC).", "Together these used 58 vCPU-minutes."]}}